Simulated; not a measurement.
{"formula": "Co4Pt5", "space_group": "I4/mmm", "property": "dilute substitutional solute", "of": {"solute": "Si"}, "method": {"name": "r²SCAN supercell, relaxed in a fixed cell and corrected for its strain", "program": "dft", "known_error": "In pure non-magnetic metals, plain r²SCAN missed 22 measured heats of solution by 0.13 eV on average and up to 0.5, 32 changes of volume by 0.6 Å³ and up to 3.8, with transition metals' the worst, and 18 bindings with a vacancy by 0.07 eV and up to 0.2, and all three heats at saturation were 0.3 to 0.7 eV too high; no compound was checked; no magnet was checked in this functional."}, "notes": ["One atom of Si took the place of one of Pt or Co in a ferromagnetic supercell of 72 atoms that repeats every 11.0 Å, and the atoms were relaxed in the fixed cell. Each of three unlike sites was calculated.", "An element's sites are numbered in the order in which the structure lists them.", "The values leave out spin–orbit coupling.", "The remaining notes are on the crystal's structure and ground state.", "r²SCAN puts the magnetic metals Cr, Fe and Co too low in energy beside many of their compounds, so one that has been made can seem unstable, most of all where that element is among its competing phases.", "r²SCAN can give a metal moments that are too large, or that the real one lacks, and can choose the wrong order."], "structure": {"cell": {"a": 8.137, "c": 3.7}, "sites": [["Co", "8h", 0.3247, 0.3247, 0], ["Pt", "2a", 0, 0, 0], ["Pt", "8i", 0.3235, 0, 0]], "relaxed_in": "r²SCAN", "starting_structure": "a calculated one from the Alexandria database"}, "values": {"replaces": "Pt", "site": ["Pt", "2a", 0, 0, 0], "heat_of_solution_from_its_element_eV": -1.19, "chemical_potential_of_the_replaced_atom_for_that_heat_from_its_element_eV": -0.18, "heat_of_solution_at_saturation_eV": 0.77, "change_of_volume_Å3_per_solute_atom": -3.6}, "ground_state": {"method": "r²SCAN", "program": "dft", "energy_above_hull_meV_per_atom": 38, "magnetic_order": "ferromagnetic"}, "notes_on_the_results": {"notes": ["Its heat of solution on Pt1 is −1.19 eV, counted from Si (space group Fd-3m), so dissolving it gives off heat. By these energies the host lies above a mixture of other phases, and so can't grow in equilibrium. The conditions that those would set stand in for its growth, with a chemical potential, counted from the element at 0 K, of −0.18 eV for Pt. The heat would be −1.08 eV on Co and −0.90 eV on Pt2. At saturation the heat on Pt1 is 0.77 eV, with chemical potentials, counted from the elements at 0 K, of −1.96 eV for Si and −0.18 eV for Pt, in equilibrium with solid Co₃Pt from the Materials Project, solid Co₂Pt₃ from Alexandria and solid Pt₅Si₂ from our own calculations. That heat depends on how stable solid Co₂Pt₃ and solid Pt₅Si₂ really are, for which only a predicted structure was used. The higher the heat at saturation, the less dissolves. The host lies 38 meV per atom above its competing phases of other formulas, and is taken as level with them for the chemical potentials, which is a convention: setting them by the host and some of those phases could move a heat by many times that much.", "With the Si on Pt1, relaxing moves the nearest atoms: 4 Pt by 0.20 Å inwards; 8 Co by under 0.01 Å on average. The Si stays on the site, and as nearest neighbours has 4 Pt at 2.43 Å and 8 Co at 2.72 to 2.75 Å. By the cell's stress and the host's bulk modulus, each atom of Si would shrink the crystal by 3.6 Å³, or 27% of a mean atom's volume. The Si has next to no moment. It changes the crystal's net moment by −0.98 μB.", "On Co the Si would change the volume by +2.6 Å³, and has 8 Pt at 2.53 to 2.76 Å and 4 Co at 2.69 to 2.89 Å. On Pt2 it would change the volume by −1.7 Å³, and has 6 Pt at 2.47 to 2.85 Å and 6 Co at 2.79 Å.", "No site between the atoms was calculated. Each cell was relaxed again after the Si had been pushed 0.3 Å off its place, so that no symmetry could hold it. That lowered the cell's energy by 0.08 eV for the lone Si on Pt1, and the results above are for that form. A lower form may still have been missed. Zero-point motion and the entropy of vibrations are left out."]}, "run_times": {"this_property": ["Choice of a supercell: 2 s on 16 vCPUs (Intel Xeon).", "r²SCAN single point, 7 runs (spin-polarised): from 88 s (9 atoms, 1,152 k-points) to 16 min (72 atoms, 144 k-points) on 16 vCPUs (AMD EPYC), summing to 45 min.", "r²SCAN single point, 2 runs (72 atoms, 144 k-points, spin-polarised): 10 to 38 min each on 32 vCPUs.", "r²SCAN relaxation in a fixed cell, 10 runs (72 atoms, 16 k-points, spin-polarised): from 71 s (4 steps) to 11 min (10 steps) on 16 vCPUs, summing to 48 min.", "Together these used 51 vCPU-hours.", "Its runs, timed or not, include those on the perfect crystal, but not any shared ones behind its elements' energies and its competing phases."]}}